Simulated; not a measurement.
{"formula": "Sm5Ru2", "space_group": "C2/c", "property": "orbital make-up of the electronic states", "method": {"name": "r²SCAN, with Löwdin's projections of the states", "program": "our DFT code", "known_error": "In our tests on 61 crystals, our DFT code and VASP agreed within 0.05 eV on a centre and 1 point on a share nine times in ten, but another choice of orbitals often changes a share by 10 to 60% of itself, and typically moves a centre by 0.1 eV, or by 0.3 for an early metal's d and 0.7 for a metal's p."}, "notes": ["Our DFT code projects the states on free atoms' orbitals, made orthogonal by Löwdin's method, and our own script averages over energy, so counts and shares are approximate.", "A shell's centre is the mean energy of the middle 80% of its filled states, over all its element's atoms, and its marks are the means around their 10% and 90% points. Its count includes its share of the bonds, so a formally empty shell has one too.", "Energies are from the Fermi level, and states are counted down to −12 eV, or −17 for Sm 5d. A shell may have gaps between its marks, so its centre is a mean and needn't be a level. Weight in a distant band can pull a mark far out, and the centre too.", "Densities of states are of both spins, and are converged to about 5%, except beside narrow peaks and in dips. Those at the Fermi level are averaged over about 0.1 eV, so beside a steep edge they take in its tail.", "The rest of the states lies in shells that aren't named, such as most elements' outer s, or in no orbital, as between the atoms. Most metals' empty p shells aren't projected on, so their neighbours' counts and shares take in part of that weight.", "The d shell of Sm is wide enough to take in part of the neighbours' states, so its weight in the filled states and at the Fermi level can be too high.", "The remaining notes are on the crystal's structure and ground state.", "Sm is calculated as trivalent, with its 4f electrons held in the core, so their moment and levels are left out. Its PAW file is pslibrary's, regenerated with an added f projector that was set by agreement with VASP."], "values": {"filled_shells": {"Sm 5d": {"electrons_per_atom": 2.1, "centre_eV": -1.72, "lower_mark_eV": -2.8, "upper_mark_eV": -0.3}, "Ru 4d": {"electrons_per_atom": 7.5, "centre_eV": -1.98, "lower_mark_eV": -2.7, "upper_mark_eV": -1.2}}, "states_at_the_fermi_level_per_eV_per_atom": 0.79, "mean_states_per_eV_per_atom_in_ranges_from_the_fermi_level": {"−1.5 to 0 eV": 0.78, "−0.3 to 0 eV": 0.64, "0 to 0.3 eV": 0.91, "0 to 1.5 eV": 1.05}, "shares_at_the_fermi_level_percent": {"Sm 5d": 72, "Ru 4d": 13, "the rest": 16}, "states_at_the_fermi_level_per_eV_per_atom_of_its_element": {"Sm 5d": 0.8, "Ru 4d": 0.35}}, "structure": {"cell": {"a": 16.18, "b": 6.505, "c": 7.283, "beta": 96.76}, "sites": [["Sm", "4e", 0, 0.0752, 0.25], ["Sm", "8f", 0.0934, 0.3889, 0.9112], ["Sm", "8f", 0.2157, 0.0749, 0.3123], ["Ru", "8f", 0.1111, 0.2174, 0.5729]], "relaxed_in": "r²SCAN", "starting_structure": "a calculated one from the Materials Project"}, "ground_state": {"method": "r²SCAN", "program": "our DFT code", "energy_above_hull_meV_per_atom": 0, "magnetic_order_without_4f_moments": "none"}, "notes_on_the_results": {"notes": ["Within 1.5 eV of the Fermi level the density of states, per eV and atom and averaged over about 0.1 eV, is highest (1.93) at the lower end of that range. Within 1.5 eV of the Fermi level it is lowest (0.57) at −0.60 eV."]}, "run_times": {"this_property": ["Our DFT code, r²SCAN single point with density of states (14 atoms, 180 k-points, 1,089-point k-mesh for the density of states): 2.4 min on 16 vCPUs (AMD EPYC)."]}}